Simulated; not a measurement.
{"material": "amorphous Si₂₀S₈₀", "family": "infrared chalcogenide glasses", "design": {"base": "S", "second": "Si", "second_percent": 20, "third": null, "third_percent": 0, "fourth": null, "fourth_percent": 0}, "nominal_atomic_percent": {"S": 80.0, "Si": 20.0}, "method": "One cell of this glass, which learned potentials quenched from the melt and DFT then relaxed. One cell's values scatter about the glass's. The melts were cooled under a load, which was chosen to bring six trial glasses near their measured densities. So fast a quench leaves more disorder than a real glass has, and the composition may really crystallise or unmix. VASP then calculated the cells in r²SCAN+rVV10 at one k-point, without spin. A cell counts as relaxed if no force is over 0.15 eV/Å. A learned potential proposes how the ions follow a strain or a field, and directions in which it slides are pinned. That can leave one cell's modulus a fifth too high. The moduli are Voigt's averages, an upper bound. Neighbours are counted within 0.4 Å of the sum of their covalent radii but not across four-membered rings, and their means are over the atoms. The mean bond length averages each kind of bond's median. The formation energy is from the elements' crystals and molecules, whose runs had their own cutoff and k-meshes, with no correction. The electrons' responses are plain r²SCAN's. The spectrum is of independent electrons on a finer mesh, with the empty bands raised by HSE06's shift. Tauc's line is fitted where α is 100,000 to 400,000 per cm. The index is at 1550 nm, from that spectrum alone. The index leaves out the defects' absorption, below the Tauc gap or under 0.25 eV in r²SCAN. A nearly gapless cell's index can be a fifth from the others'.", "check_against_measurements": {"summary": "Against measurements on chalcogenide films and glasses, this method's mean error, and its root-mean-square error in a change, were: density 3% low and 4% (32 cases, and 1 with no value); Young's modulus 14% low and 20% (32 cases); index 7% high and 11% (18 cases); dielectric constant κ 4% high and 24% (8 cases, and 2 with no value); Tauc gap 22% low and 29% (27 cases). Over amorphous materials of all sorts, they were 1% high and 2% for 50 bond lengths, and 1% high and 13% for 53 coordination numbers. Between like materials the Tauc gap did no better than predicting no change. There were too few cases to judge dielectric constant κ. No formation energy or thermal conductivity was compared.", "properties": {"density": {"bar": "met", "least_change_taken_as_resolved": "10%"}, "Young's modulus": {"bar": "missed, with an error in a change of 20%, against a bar of 13% and 44% for predicting no change", "least_change_taken_as_resolved": "22%"}, "refractive index": {"bar": "missed, with an error in a change of 11%, against a bar of 3.5% and 22% for predicting no change", "least_change_taken_as_resolved": "13%"}, "mean bond length": {"bar": "missed, with an error in a change of 2.7% among films, against a bar of 2% and 22% for predicting no change", "least_change_taken_as_resolved": "4%"}, "mean coordination number": {"bar": "missed, with an error in a change of 13% (15% among films), against a bar of 10% and 69% for predicting no change", "least_change_taken_as_resolved": "17%"}}, "failed": {"Tauc gap, between like materials": "an error in a change of 29%, against a bar of 9% and 24% for predicting no change"}}, "atoms_in_the_cell": {"S": 80, "Si": 20}, "density_g_per_cm3": 1.881, "youngs_modulus_gpa": 8.706, "mean_coordination": 2.4, "mean_bond_length_angstrom": 2.117, "formation_energy_ev_per_atom": -0.348, "static_dielectric_constant": 4.68, "refractive_index": 1.909, "tauc_gap_ev": 2.352, "bulk_modulus_gpa": 7.546, "shear_modulus_gpa": 3.329, "electronic_dielectric_constant": 3.782, "hse06_gap_between_levels_at_gamma_ev": 3.105, "failures": [], "structure_from_the_learned_potential": {"cubic_cell_side_angstrom": 13.968, "positions_angstrom": {"S": [[0.663, 12.121, 13.235], [13.082, 12.829, 9.938], [8.283, 8.391, 7.872], [2.187, 0.459, 11.082], [7.25, 13.08, 6.318], [6.152, 2.822, 10.817], [1.424, 0.433, 4.257], [4.206, 12.751, 5.882], [9.433, 4.73, 4.498], [11.185, 0.712, 12.38], [1.914, 7.346, 6.012], [1.407, 6.281, 1.825], [3.25, 0.205, 0.527], [10.362, 1.99, 6.026], [8.808, 6.61, 4.999], [9.189, 12.563, 6.28], [4.451, 11.943, 12.292], [5.825, 11.195, 3.444], [3.07, 6.802, 3.047], [6.225, 7.088, 2.047], [4.919, 8.192, 8.622], [9.892, 2.812, 1.061], [0.959, 6.558, 12.594], [2.737, 2.034, 1.421], [11.542, 4.879, 4.315], [13.764, 2.957, 6.146], [5.441, 8.62, 5.449], [4.35, 9.425, 7.003], [10.85, 6.374, 7.958], [6.918, 10.364, 10.381], [6.993, 1.168, 6.684], [1.897, 11.048, 10.024], [10.156, 8.202, 10.948], [6.508, 3.712, 4.106], [0.617, 7.334, 9.47], [7.387, 13.647, 11.268], [8.428, 2.342, 13.672], [0.79, 9.447, 2.443], [12.886, 11.85, 3.352], [9.918, 12.813, 4.32], [2.84, 5.89, 4.814], [5.962, 1.161, 11.886], [11.985, 11.352, 1.537], [3.908, 2.38, 5.663], [9.128, 1.654, 2.608], [1.79, 2.94, 13.821], [12.856, 2.61, 9.822], [0.087, 6.61, 6.524], [12.204, 5.35, 11.155], [6.938, 7.213, 12.839], [11.416, 8.439, 3.379], [4.764, 4.773, 8.822], [0.204, 1.607, 13.635], [4.121, 5.236, 13.691], [3.992, 11.525, 4.184], [12.168, 8.124, 0.262], [6.81, 3.275, 0.659], [13.753, 4.017, 11.07], [10.198, 11.536, 11.568], [5.992, 0.645, 3.227], [9.489, 6.112, 1.216], [2.055, 7.042, 10.818], [7.963, 4.733, 7.932], [5.064, 9.306, 10.27], [3.671, 8.424, 0.018], [11.404, 9.953, 8.501], [0.404, 5.59, 8.281], [12.302, 1.41, 3.471], [13.215, 9.672, 11.555], [9.441, 1.948, 9.75], [6.817, 9.995, 4.889], [6.018, 4.891, 7.198], [10.351, 0.215, 9.044], [4.665, 12.907, 9.171], [10.763, 4.182, 12.145], [1.74, 0.553, 7.522], [8.867, 9.301, 1.039], [4.595, 2.815, 9.307], [12.682, 13.412, 6.349], [0.869, 11.519, 2.833]], "Si": [[5.929, 12.212, 10.75], [10.195, 8.222, 8.809], [3.205, 12.598, 10.678], [7.1, 2.361, 2.578], [2.526, 6.621, 0.034], [11.979, 2.917, 4.99], [11.319, 9.961, 10.643], [11.263, 0.34, 5.003], [5.848, 1.865, 4.982], [10.47, 7.953, 1.534], [1.585, 0.065, 13.096], [0.213, 11.532, 11.219], [7.895, 7.435, 0.776], [11.079, 2.385, 11.02], [12.691, 9.361, 1.908], [5.245, 6.989, 0.149], [8.881, 6.488, 7.134], [2.93, 0.488, 5.742], [0.267, 0.857, 6.014], [11.187, 13.262, 10.805]]}}, "structure_relaxed_by_dft": {"cubic_cell_side_angstrom": 14.027, "positions_angstrom": {"S": [[0.679, 12.203, 13.167], [13.039, 13.139, 10.04], [8.278, 8.436, 7.867], [2.247, 0.64, 11.199], [7.434, 12.774, 6.348], [6.193, 2.798, 11.376], [1.577, 0.335, 4.462], [4.191, 12.596, 6.158], [9.692, 4.86, 4.431], [11.066, 0.961, 12.407], [3.021, 5.758, 5.862], [1.128, 6.457, 1.635], [3.176, 0.224, 0.557], [10.479, 2.099, 6.073], [8.976, 6.686, 4.981], [9.396, 12.342, 6.245], [4.306, 11.966, 12.326], [5.568, 10.993, 3.597], [2.661, 6.876, 2.934], [6.036, 7.217, 2.086], [4.927, 8.142, 8.749], [9.868, 2.847, 1.137], [0.966, 6.516, 12.354], [2.628, 1.994, 1.537], [11.805, 4.99, 4.431], [13.94, 2.967, 6.205], [5.18, 8.351, 5.521], [4.065, 9.091, 7.069], [11.22, 7.029, 7.751], [6.866, 10.463, 10.434], [7.185, 0.751, 6.86], [1.856, 11.406, 9.862], [10.206, 8.393, 10.908], [6.9, 3.392, 4.39], [0.873, 7.405, 9.271], [7.355, 13.632, 11.713], [8.342, 2.784, 13.831], [0.661, 9.642, 2.05], [13.015, 12.034, 3.268], [10.069, 12.932, 4.357], [2.953, 5.064, 3.987], [5.905, 1.065, 12.284], [11.947, 11.703, 1.505], [4.186, 2.176, 5.915], [9.18, 1.308, 2.342], [1.655, 2.972, 0.054], [12.493, 2.736, 9.594], [1.007, 6.295, 6.27], [12.005, 5.452, 11.035], [6.787, 7.293, 12.952], [11.424, 8.658, 3.183], [5.424, 4.739, 8.975], [0.116, 1.612, 13.726], [3.988, 5.263, 13.867], [3.806, 11.467, 4.425], [11.888, 8.534, 14.019], [6.746, 3.337, 1.025], [13.457, 4.044, 10.897], [10.416, 11.689, 11.964], [6.13, 0.401, 3.404], [9.399, 6.316, 1.184], [2.212, 7.068, 10.711], [8.708, 4.825, 8.062], [5.035, 9.36, 10.318], [3.512, 8.469, 13.897], [11.141, 10.508, 8.628], [0.609, 5.635, 8.116], [12.409, 1.491, 3.532], [13.346, 9.801, 11.298], [9.146, 1.824, 9.761], [6.551, 9.763, 4.994], [6.757, 4.525, 7.404], [10.07, 0.046, 9.2], [4.77, 13.169, 9.327], [10.485, 4.341, 11.962], [1.782, 0.606, 7.708], [8.624, 9.476, 1.114], [4.924, 2.908, 9.638], [12.776, 13.533, 6.432], [0.865, 11.656, 2.6]], "Si": [[5.899, 12.302, 10.924], [10.204, 8.604, 8.774], [3.199, 12.822, 10.711], [7.235, 2.114, 2.728], [2.379, 6.663, 13.92], [12.142, 2.985, 5.067], [11.329, 10.193, 10.74], [11.377, 0.43, 5.086], [6.087, 1.577, 5.187], [10.323, 8.207, 1.413], [1.543, 0.129, 13.144], [0.183, 11.738, 11.134], [7.713, 7.577, 0.828], [10.809, 2.488, 10.905], [12.57, 9.66, 1.668], [5.086, 7.058, 0.183], [9.215, 6.672, 7.118], [3.042, 0.372, 5.994], [0.357, 0.868, 6.147], [11.139, 13.432, 10.976]]}}, "run_times": ["melt and quench on a learned NEP in LAMMPS, and an anneal on PET-MAD-S 1.6, 6 runs (100 atoms): 1,210 to 1,469 s each on 4 vCPUs (AMD EPYC).", "r²SCAN+rVV10 relaxation in VASP, 6 runs (100 atoms): 662 to 1,901 s each on 16 vCPUs (AMD EPYC, Intel Xeon).", "r²SCAN response to a field in VASP, 4 runs (100 atoms): 1,457 to 1,960 s each on 16 vCPUs (AMD EPYC).", "r²SCAN+rVV10 force constants in VASP, 4 runs (100 atoms): 503 to 711 s each on 16 vCPUs (AMD EPYC, Intel Xeon).", "r²SCAN+rVV10 elastic constants in VASP, 6 runs (100 atoms): 853 to 2,025 s each on 16 vCPUs (AMD EPYC).", "HSE06 levels in VASP, 4 runs (100 atoms): 123 to 175 s each on 16 vCPUs (AMD EPYC, Intel Xeon).", "r²SCAN optical spectrum in VASP, 4 runs (100 atoms): 624 to 995 s each on 16 vCPUs (AMD EPYC)."]}